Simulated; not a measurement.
{"material": "amorphous Ta₅₂Ga₂₆Zn₂₂ oxide", "nominal_atomic_percent": {"Ga": 8.93, "O": 65.64, "Ta": 17.87, "Zn": 7.56}, "how_its_cells_were_made": "The learned potential PET-MAD-S 1.6 cooled 6 melts of about 97 atoms (starting temperature 3700 to 4300 K) at 82 to 95 K/ps, with its pressure corrected to DFT's, to 45% of their starting temperature, and then to 300 K in a few ps. VASP, in r²SCAN+rVV10 without spin, then relaxed each glass's atoms and volume at 0 K. Springs kept the hot anions from pairing. So fast a quench leaves more disorder than a real glass has, and the composition may really crystallise or unmix.", "cell": "Number 6 of 6. One cell's values scatter about the glass's.", "atoms_in_the_cell": {"Ga": 9, "O": 63, "Ta": 17, "Zn": 7}, "structure": {"method": "A learned potential's quench, last relaxed in r²SCAN+rVV10 by our DFT code.", "cubic_cell_side_angstrom": 10.603, "positions_angstrom": {"Ga": [[5.9, 4.58, 4.72], [1.13, 3.55, 2.86], [1.03, 4.18, 9.25], [4.39, 0.01, 7.34], [1.02, 0.69, 3.21], [7.49, 2.81, 10.02], [1.78, 1.79, 8.13], [0.29, 3.96, 5.95], [10.28, 1.62, 0.26]], "O": [[9.63, 2.81, 5.34], [9.94, 9.4, 8.06], [4.86, 9.78, 9.35], [8.83, 0.48, 6.54], [8.68, 6.89, 7.95], [2.46, 6.66, 3.52], [2.28, 1.99, 3.84], [8.85, 2.83, 0.68], [10.2, 5.14, 9.56], [9.92, 4.53, 2.53], [8.02, 7.82, 2.17], [6.23, 10.25, 7.28], [1.01, 2.4, 9.76], [6.54, 7.67, 6.93], [0.45, 1.98, 2.02], [4.11, 3.9, 4.9], [6.5, 3.7, 0.8], [1.03, 0.64, 6.95], [9.02, 6.34, 4.07], [2.53, 5.14, 9.76], [10.14, 5.58, 6.39], [0.21, 10.44, 0.12], [1.24, 8.67, 5.83], [1.28, 4.39, 4.49], [6.72, 4.87, 3.1], [8.29, 5.68, 1.03], [4.15, 8.83, 6.8], [10.28, 8.31, 3.02], [7.63, 4.45, 9.09], [3.5, 0.32, 0.96], [6.88, 8.28, 4.34], [9.14, 8.5, 5.56], [0.76, 6.42, 1.4], [9.6, 7.64, 10.53], [6.21, 2.63, 4.94], [7.52, 9.63, 9.36], [1.69, 8.27, 9.05], [4.94, 6.26, 5.08], [6.29, 1.71, 9.09], [8.95, 1.39, 9.36], [4.84, 4.35, 7.83], [2.68, 6.17, 6.84], [7.56, 0.15, 4.45], [4.86, 0.47, 3.37], [4.11, 2.81, 10.42], [1.38, 3.54, 7.46], [8.05, 2.4, 3.23], [2.6, 4.31, 1.88], [6.17, 0.85, 0.81], [4.56, 7.13, 8.89], [6.86, 7.23, 9.95], [8.37, 10.36, 2.12], [10.28, 10.59, 4.35], [4.13, 8.64, 4.01], [2.11, 9.88, 3.02], [4.79, 2.81, 2.64], [5.62, 8.89, 1.57], [3.41, 1.05, 8.56], [4.6, 5.87, 1.3], [3.94, 1.07, 5.95], [7.49, 2.34, 7.06], [3.08, 8.13, 1.31], [7.29, 5.17, 5.93]], "Ta": [[4.01, 9.59, 2.31], [8.1, 3.93, 2.15], [3.67, 5.63, 8.33], [2.61, 6.38, 1.71], [4.11, 2.02, 4.4], [4.67, 0.93, 10.25], [4.59, 3.9, 1.24], [0.09, 8.92, 9.68], [8.01, 1.86, 5.22], [8.66, 6.56, 5.97], [8.59, 6.07, 9.6], [5.32, 8.02, 5.32], [6.06, 8.42, 8.61], [8.52, 9.16, 3.6], [7.73, 0.63, 8.13], [9.61, 6.61, 2.25], [10.49, 9.96, 6.22]], "Zn": [[7.29, 9.68, 0.68], [6.66, 4.02, 7.45], [1.47, 8.32, 3.94], [2.89, 5.4, 5.01], [6.7, 0.95, 2.69], [6.29, 7.02, 1.34], [2.38, 8.1, 7.27]]}}, "density": {"method": "The volume that VASP's r²SCAN+rVV10 gave after the learned potential's quench.", "known_error": "It was 4% from the measured density (root mean square) in 45 oxide glasses and dense films.", "g_per_cm3": 7.2}, "thermal_conductivity": {"method": "Calculated by the harmonic theory of Allen and Feldman, in r²SCAN+rVV10 without spin, by our plane-wave PAW DFT code. That relaxed the cell's atoms again at its volume, to 0.003 eV/Å, and found its force constants by perturbation theory, at 500 eV and Γ. They were interpolated to 4×4×4 wavevectors, with the long-ranged forces of the Born charges. A mode's diffusivity sums its couplings to the others by the heat flux, and we gave that sum's delta function a Gaussian's standard deviation of 1.1 meV, which is four spacings of the lower half of the modes. The modes have Bose–Einstein statistics, and the structure is frozen at every temperature. Anharmonicity, the long free paths of sound waves, any electrons' heat and a film's interfaces are left out.", "known_error": "It usually reads low, and it failed its check on films. For about 55 bulk oxide glasses at room temperature, it gave a median 0.8 of the measured value, and 0.65 to 1.1 for eight in ten. About a quarter of those were measured as diffusivities, which we multiplied by our own heat capacities. For 19 oxide and nitride films the median was 0.8 too, but that range was 0.5 to 1.6, and it predicted the changes between one laboratory's films no better than assuming none. In–Zn and In–Ga–Zn oxides read 0.45 to 0.75, and no oxide of Hf or Zr could be checked. Other temperatures are nearly unchecked, and the cold values can be much lower still, as Si₃N₄'s was at 100 K.", "at_300_k_w_per_m_k": 0.806, "along_x_y_and_z_at_300_k_w_per_m_k": [0.741, 0.853, 0.822], "by_temperature_w_per_m_k": {"100 K": 0.423, "150 K": 0.568, "200 K": 0.673, "250 K": 0.749, "300 K": 0.806, "400 K": 0.879, "500 K": 0.921, "600 K": 0.947}}, "dielectric_response": {"method": "Perturbation theory in r²SCAN+rVV10 by our DFT code, on a shifted 2×2×2 mesh, with the ions' part from the harmonic modes at Γ. One soft mode can dominate that part in a cell.", "known_error": "These weren't themselves checked against measurements. In 356 oxide cells both constants were a median 2% above those of a method in VASP, whose static constant erred by about 25% against measured oxides. That one was 1.6 to 1.8 times too high for five of nine films with much La or Zr, and only 0.4 to 0.6 of the four highest measured constants, those of Nb₂O₅, SrTa₂O₆, LaLuO₃ and a bismuth borate.", "electronic_dielectric_constant": 4.21, "static_dielectric_constant": 20.2, "mean_born_charges_e": {"Ga": 3.33, "O": -2.33, "Ta": 5.92, "Zn": 2.35}}, "run_times": ["r²SCAN+rVV10 relaxation, perturbation theory with a field and Allen–Feldman sums in our DFT code (96 atoms): 485 s on 16 vCPUs (AMD EPYC)."]}